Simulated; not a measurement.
{"material": "amorphous GeO₂", "defect": "Mo in place of Ge", "method": "These results are calculated by density functional theory, in the hybrid HSE06 unless a key names another functional. The film is modelled by 6 periodic cells, with no surface, which were chosen from 11 for a low energy and a wide gap. First the learned potential PET-MAD-S 1.6 quenched them from the melt at about 60 K/ps, with springs to keep hot anions from pairing. r²SCAN then aged each by keeping whichever of over 100 local disturbances lowered it, and r²SCAN+rVV10 relaxed it to zero stress. Plain r²SCAN then relaxed its atoms once more. Each site is a random Ge atom of a cell. The film only relaxes about the defect, and isn't melted or annealed with it, so an impurity that was there during growth may be bonded otherwise. Our plane-wave PAW DFT code relaxed each charge at fixed volume and spin, first in r²SCAN (500 eV) from distorted starts and from the neighbouring charges' structures, and then in HSE06 (450 eV) from the best of those, at the k-point (¼, ¼, ¼), with Γ too for the band edges. Spin–orbit coupling and zero-point motion are left out. Charged cells have Kumagai and Oba's correction, and vertical levels that of Gake et al., both in our own code, with the film's dielectric constants from perturbation theory in r²SCAN, at Γ in one to three of its cells.", "known_error": "In our tests, mostly on vacancies, H and main-group guests in oxides and nitrides, a site's thermodynamic level in HSE06 moved by 0.05 eV in VASP at the same structures (root mean square), by 0.2 in a cell four times as large, and by 0.2 with 60% more starts, which moved a mean of six sites by 0.1. Most hardly moved, and a few by 1 eV or more. Those starts moved HSE06's vertical levels by 0.4 eV, and formation energies in both HSE06 and r²SCAN by 0.2, apart from two sites in Si₃N₄. Where we compared them, HSE06's gaps of such cells lay from about 1.5 eV under measured ones (SiO₂ and AlN) to about 1 over (Nb₂O₅), so whether a level near an edge is in a real film's gap isn't settled.", "check_against_measurements": "In HSE06, eleven vertical levels in amorphous oxides were 0.9 eV from measured absorption, photoemission and detrapping energies (root mean square), which misses our bar of 0.6, though an absorption also has the attraction that these leave out. The error in a change was 1.2 eV, against 2.1 for predicting none. HSE06's thermodynamic levels in two silicate glasses failed against redox potentials in melts: under 80% of pairs were in order, and changes were worse than predicting none. A melt compensates each charge and these cells don't, and the errors follow the defect's charge, by about 1 eV for each unit.", "definitions": "A level is the Fermi level at which two relaxed charges are equal in energy, whatever barrier lies between them. A vertical level keeps the atoms of its first charge, and has no attraction between electron and hole. Each method's edges are its own highest filled and lowest empty levels of the same cell with nothing added. They can be tail states, and they and the film's own traps can lie on the miscoordinated atoms that a fast quench leaves. U is the level at which a charge gains an electron less that at which it loses one. It is given only at sites where every carrier is on or beside the defect, and the spin on the Mo changes in both steps with no bond between anions made or broken, so its mean needn't be the difference of the mean levels. A carrier counts as spread if under about half of it lies in a sphere of 15 atoms' volume. So small a cell can't hold a shallow, hydrogen-like state. A state with no unpaired electron is spin-restricted. Each method has its own state of each charge, which is the lowest that it found, except that one with a spread carrier has to be 0.7 eV lower to count, and one with a carrier trapped elsewhere 0.5 eV. Charges that weren't tried can be lower, as the film itself can trap further carriers. A bond is any contact within 0.45 Å of the covalent radii's sum that no third atom bridges at over 80°. Formation energies have the Fermi level at the method's own valence edge, and exchange atoms with bcc Mo and Ge. They leave out what the glass itself gained, where undoing the defect shows a gain. If the Mo held all the change, its formal valence would be the charge plus 4. An atom's spin or share is that in its Voronoi cell.", "charges_tried": ["+2", "+1", "0", "−1"], "site": "4 of 6", "place_angstrom": [11.21, 7.44, 3.66], "bonds_of_the_Ge_that_was_there_in_r2scan": "O at 1.74, O at 1.74, O at 1.77, O at 1.79 Å", "the_host_cells_atoms_by_number_of_bonds_in_r2scan": {"Ge": {"4": 35, "5": 1}, "O": {"2": 71, "3": 1}}, "structure_before_relaxing_made_from_the_r2scan_host": {"lattice_angstrom": [[11.869, 0.055, -0.05], [0.055, 12.059, -0.165], [-0.05, -0.165, 12.231]], "positions_angstrom": {"Ge1": [2.55, 2.88, 2.69], "Ge2": [0.16, 8.13, 9.55], "Ge3": [2.22, 9.86, 6.77], "Ge4": [2.23, 8.12, 4.3], "Ge5": [9.19, 2.96, 6.04], "Ge6": [11.16, 3.97, 8.07], "Ge7": [5.9, 1.23, 11.0], "Ge8": [8.82, 8.25, 9.52], "Ge9": [4.68, 5.85, 8.45], "Ge10": [6.89, 10.37, 10.67], "Ge11": [6.5, 4.24, 6.69], "Ge12": [1.86, 4.73, -0.04], "Ge13": [11.54, 9.73, 1.49], "Ge14": [11.7, 7.22, 0.14], "Ge15": [7.9, 3.45, 0.23], "Ge16": [6.11, 8.48, 0.77], "Ge17": [5.13, 2.55, 4.39], "Ge18": [2.1, 11.96, 1.6], "Ge19": [2.7, 9.53, 9.87], "Ge20": [6.92, 7.27, 6.94], "Ge21": [1.34, 5.29, 4.46], "Ge22": [8.05, 2.07, 3.3], "Ge23": [4.08, 11.91, 5.46], "Ge24": [1.48, 6.04, 7.77], "Ge25": [4.33, 10.14, 2.8], "Ge26": [8.66, 8.74, 4.87], "Ge27": [9.0, 0.45, 7.82], "Ge28": [9.6, 11.22, 3.54], "Ge29": [2.97, 0.39, 11.22], "Ge30": [4.07, 6.73, 11.26], "Ge31": [6.05, 11.85, 8.08], "Ge32": [10.84, 10.35, 6.32], "Ge33": [8.56, 6.64, -0.04], "Ge34": [0.94, 2.29, 9.94], "Ge35": [9.85, 2.2, 10.27], "O36": [4.37, 1.22, 11.84], "O37": [3.28, 5.21, 11.53], "O38": [9.49, 7.68, 3.72], "O39": [2.87, 8.48, 5.87], "O40": [5.21, 7.05, 7.27], "O41": [9.08, 0.69, 3.06], "O42": [11.48, 9.03, -0.09], "O43": [8.48, 9.67, 10.5], "O44": [2.34, 1.27, 9.86], "O45": [1.59, 5.37, 6.18], "O46": [4.82, 11.51, 6.96], "O47": [8.25, 10.3, 4.19], "O48": [10.06, 11.11, 7.69], "O49": [2.01, 1.22, 2.9], "O50": [0.86, 10.82, 2.06], "O51": [10.17, 6.46, 0.57], "O52": [7.54, 5.65, 6.63], "O53": [7.71, 5.16, 0.26], "O54": [5.86, 9.32, 11.59], "O55": [7.14, 8.13, 5.43], "O56": [6.97, 11.96, 11.39], "O57": [2.97, 5.57, 8.55], "O58": [11.41, 1.43, 10.43], "O59": [11.81, 8.03, 2.08], "O60": [10.42, 8.44, 8.9], "O61": [5.25, 6.39, 10.01], "O62": [7.65, 2.96, 6.9], "O63": [6.16, 10.44, 9.09], "O64": [4.88, 11.04, 4.17], "O65": [0.99, 5.97, 0.82], "O66": [6.55, 1.58, 4.04], "O67": [5.6, 1.16, 9.27], "O68": [3.53, 10.83, 10.68], "O69": [0.2, 6.82, 10.7], "O70": [10.42, 4.11, 6.49], "O71": [7.63, 2.86, 1.83], "O72": [0.49, 8.37, 4.62], "O73": [2.22, 3.44, 1.09], "O74": [8.57, 6.8, 10.47], "O75": [0.52, 10.03, 7.06], "O76": [4.27, 3.02, 2.95], "O77": [3.05, 8.03, 10.7], "O78": [5.58, 4.02, 5.22], "O79": [4.06, 1.57, 5.38], "O80": [1.22, 7.71, 8.17], "O81": [4.9, 7.24, 0.55], "O82": [5.77, 9.34, 2.24], "O83": [9.91, 8.88, 6.08], "O84": [9.36, 2.65, 11.87], "O85": [0.59, 2.75, 8.27], "O86": [3.69, 11.22, 1.59], "O87": [1.74, 0.5, 0.17], "O88": [1.66, 3.67, 3.96], "O89": [2.48, 11.26, 5.71], "O90": [5.43, 4.32, 8.06], "O91": [10.85, 11.23, 4.78], "O92": [9.81, 1.43, 6.62], "O93": [7.74, 8.15, 8.17], "O94": [8.78, 1.07, 9.45], "O95": [2.99, 9.04, 3.05], "O96": [2.46, 6.46, 3.79], "O97": [8.94, 3.17, 4.34], "O98": [7.73, 7.87, 0.89], "O99": [10.05, 10.32, 2.1], "O100": [0.96, 9.63, 10.01], "O101": [9.92, 3.64, 9.26], "O102": [11.85, 5.51, 8.38], "O103": [7.47, 12.08, 7.09], "O104": [0.98, 3.76, 10.89], "O105": [3.17, 9.77, 8.22], "O106": [11.57, 5.76, 3.92], "O107": [6.6, 2.77, 11.36], "Mo108": [11.21, 7.44, 3.66]}}, "gap_in_hse06_ev": 5.14, "gap_in_r2scan_ev": 3.87, "levels": [{"charges": "+2/+1", "above_valence_edge_in_hse06_ev": 1.71, "below_conduction_edge_in_hse06_ev": 3.43, "above_valence_edge_in_r2scan_ev": 1.07}, {"charges": "+1/0", "above_valence_edge_in_hse06_ev": 3.94, "below_conduction_edge_in_hse06_ev": 1.2, "above_valence_edge_in_r2scan_ev": 3.13}, {"charges": "0/−1", "above_valence_edge_in_hse06_ev": 4.84, "below_conduction_edge_in_hse06_ev": 0.29, "above_valence_edge_in_r2scan_ev": 4.02}], "vertical_levels": [{"from_charge": "+2", "to_charge": "+1", "above_valence_edge_in_hse06_ev": 2.95, "below_conduction_edge_in_hse06_ev": 2.19}, {"from_charge": "+1", "to_charge": "+2", "above_valence_edge_in_hse06_ev": 0.52, "below_conduction_edge_in_hse06_ev": 4.61}, {"from_charge": "+1", "to_charge": "0", "above_valence_edge_in_hse06_ev": 5.12, "below_conduction_edge_in_hse06_ev": 0.02}, {"from_charge": "0", "to_charge": "+1", "above_valence_edge_in_hse06_ev": 1.9, "below_conduction_edge_in_hse06_ev": 3.24}, {"from_charge": "−1", "to_charge": "0", "above_valence_edge_in_hse06_ev": 3.6, "below_conduction_edge_in_hse06_ev": 1.54}], "u_by_charge_in_hse06_ev": {"+1": 2.23, "0": 0.9}, "states_in_hse06": [{"charge": "+2", "unpaired_electrons": 0, "lowest_of_the_charges_tried_at_fermi_levels": "below 1.71 eV", "formation_energy_in_r2scan_ev": -4.03, "correction_included_in_hse06_ev": 1.3, "bonds_of_the_added_Mo": "O at 1.64, O at 1.79, O at 1.82, O at 2.06, O at 2.17 Å", "unpaired_electrons_tried_in_either_method": [0], "starts": {"HSE06": 1, "r²SCAN": 8}, "largest_force_ev_per_angstrom": 0.051, "relaxed_positions_of_atoms_that_moved_over_0.15_angstrom": {"Ge3": [2.02, 9.98, 6.67], "Ge4": [2.22, 8.13, 4.14], "Ge5": [9.37, 2.85, 6.01], "Ge6": [11.26, 3.8, 8.07], "Ge7": [5.82, 1.27, 11.2], "Ge11": [6.63, 4.38, 6.55], "Ge12": [1.89, 4.56, -0.07], "Ge13": [11.97, 9.57, 2.18], "Ge14": [11.78, 7.05, 0.2], "Ge17": [5.29, 2.53, 4.32], "Ge18": [2.2, 11.96, 1.79], "Ge20": [6.81, 7.41, 6.96], "Ge22": [8.21, 2.01, 3.17], "Ge25": [4.47, 10.16, 2.92], "Ge26": [8.29, 8.88, 4.65], "Ge27": [8.8, 0.43, 7.83], "Ge28": [9.53, 11.2, 3.25], "Ge29": [2.94, 0.21, 11.34], "Ge31": [5.9, 12.06, 8.2], "Ge32": [10.65, 10.62, 6.07], "Ge34": [0.95, 2.1, 9.95], "O36": [4.3, 1.05, 12.01], "O38": [9.06, 7.36, 3.95], "O39": [2.34, 8.46, 5.81], "O41": [8.98, 0.55, 2.57], "O42": [12.46, 8.52, 0.93], "O44": [2.32, 1.06, 9.96], "O46": [4.58, 11.74, 7.17], "O47": [8.08, 10.33, 3.75], "O48": [9.54, 10.91, 7.36], "O50": [1.01, 10.92, 2.52], "O51": [10.18, 6.87, 0.83], "O52": [7.49, 5.91, 6.39], "O53": [7.9, 5.19, 0.13], "O55": [6.93, 8.53, 5.6], "O59": [12.23, 8.52, 3.75], "O62": [7.84, 3.16, 6.77], "O63": [6.23, 10.61, 9.11], "O64": [4.96, 10.87, 4.42], "O65": [0.83, 5.63, 0.81], "O66": [6.7, 1.58, 3.94], "O67": [5.52, 1.3, 9.48], "O68": [3.48, 10.68, 10.69], "O69": [-0.03, 6.93, 10.77], "O70": [10.63, 3.97, 6.44], "O71": [7.9, 3.16, 1.94], "O72": [-0.96, 6.86, 6.16], "O73": [2.37, 3.32, 1.03], "O74": [8.71, 6.91, 10.56], "O75": [0.29, 10.17, 6.82], "O77": [3.0, 7.92, 10.45], "O78": [5.7, 4.02, 5.12], "O79": [4.2, 1.54, 5.26], "O81": [4.78, 7.36, 0.49], "O83": [9.95, 9.11, 5.34], "O85": [0.65, 2.54, 8.28], "O86": [3.83, 11.31, 1.79], "O87": [1.73, 0.24, 0.31], "O90": [5.59, 4.42, 7.94], "O91": [10.57, 11.59, 4.62], "O92": [9.85, 1.38, 6.82], "O94": [8.78, 0.88, 9.51], "O97": [9.3, 2.78, 4.29], "O99": [10.29, 9.98, 2.24], "O101": [9.96, 3.45, 9.19], "O102": [11.96, 5.32, 8.49], "O103": [7.21, 12.42, 7.11], "O104": [1.03, 3.59, 10.86], "O105": [2.9, 9.83, 8.13], "O106": [11.65, 5.89, 3.83], "O107": [6.44, 2.8, 11.68], "Mo108": [10.78, 7.28, 4.52]}}, {"charge": "+1", "unpaired_electrons": 1, "carriers": "on or beside the defect", "lowest_of_the_charges_tried_at_fermi_levels": "above 1.71 eV and below 3.94 eV", "formation_energy_in_r2scan_ev": -2.96, "correction_included_in_hse06_ev": 0.34, "bonds_of_the_added_Mo": "O at 1.64, O at 1.90, O at 1.91, O at 2.11, O at 2.23 Å", "atoms_with_most_spin": [{"atom": "Mo108", "spin": 0.8}, {"atom": "O106", "spin": 0.1, "from_the_added_atom_angstrom": 1.9, "bonds": "Ge at 1.75, Mo at 1.90 Å"}], "unpaired_electrons_tried_in_either_method": [1], "starts": {"HSE06": 1, "r²SCAN": 11}, "largest_force_ev_per_angstrom": 0.014, "relaxed_positions_of_atoms_that_moved_over_0.15_angstrom": {"Ge3": [2.01, 9.97, 6.65], "Ge4": [2.22, 8.12, 4.11], "Ge5": [9.38, 2.86, 6.0], "Ge6": [11.29, 3.79, 8.06], "Ge7": [5.84, 1.25, 11.17], "Ge11": [6.63, 4.39, 6.53], "Ge12": [1.89, 4.56, -0.05], "Ge13": [11.97, 9.54, 2.23], "Ge14": [11.77, 7.05, 0.22], "Ge17": [5.29, 2.51, 4.33], "Ge18": [2.17, 11.98, 1.79], "Ge19": [2.56, 9.48, 9.81], "Ge20": [6.78, 7.44, 6.94], "Ge22": [8.2, 1.97, 3.18], "Ge26": [8.26, 8.82, 4.61], "Ge27": [8.82, 0.45, 7.85], "Ge28": [9.52, 11.17, 3.29], "Ge29": [2.95, 0.21, 11.34], "Ge31": [5.92, 12.03, 8.18], "Ge32": [10.62, 10.57, 6.12], "Ge34": [0.95, 2.1, 9.97], "O36": [4.33, 1.04, 12.0], "O38": [9.0, 7.37, 3.93], "O39": [2.4, 8.48, 5.78], "O40": [5.1, 7.15, 7.32], "O41": [9.0, 0.53, 2.6], "O42": [12.41, 8.54, 0.9], "O44": [2.33, 1.07, 9.97], "O46": [4.61, 11.67, 7.14], "O47": [8.06, 10.33, 3.79], "O48": [9.59, 10.93, 7.46], "O50": [0.98, 10.94, 2.48], "O51": [10.16, 6.83, 0.81], "O52": [7.46, 5.93, 6.37], "O53": [7.85, 5.19, 0.21], "O55": [6.88, 8.57, 5.61], "O59": [12.29, 8.54, 3.74], "O62": [7.86, 3.2, 6.77], "O63": [6.25, 10.59, 9.09], "O64": [4.94, 10.9, 4.38], "O65": [0.83, 5.65, 0.82], "O66": [6.7, 1.55, 3.98], "O67": [5.51, 1.26, 9.46], "O68": [3.45, 10.67, 10.7], "O69": [-0.03, 6.91, 10.78], "O70": [10.68, 3.92, 6.43], "O71": [7.82, 3.07, 1.93], "O72": [-1.19, 6.63, 6.29], "O73": [2.39, 3.34, 1.06], "O75": [0.28, 10.11, 6.82], "O77": [2.99, 7.91, 10.44], "O78": [5.71, 4.01, 5.11], "O79": [4.2, 1.55, 5.31], "O81": [4.78, 7.36, 0.48], "O83": [9.88, 9.08, 5.45], "O85": [0.66, 2.52, 8.3], "O86": [3.8, 11.33, 1.77], "O87": [1.73, 0.3, 0.31], "O90": [5.59, 4.42, 7.92], "O91": [10.55, 11.55, 4.66], "O92": [9.84, 1.39, 6.81], "O93": [7.62, 8.13, 8.27], "O94": [8.77, 0.93, 9.52], "O97": [9.29, 2.79, 4.28], "O99": [10.29, 9.96, 2.27], "O100": [0.82, 9.54, 10.06], "O101": [9.99, 3.47, 9.19], "O102": [12.0, 5.29, 8.49], "O103": [7.24, 12.42, 7.11], "O104": [1.03, 3.57, 10.89], "O105": [2.88, 9.84, 8.13], "O107": [6.48, 2.79, 11.61], "Mo108": [10.73, 7.29, 4.72]}}, {"charge": "0", "unpaired_electrons": 2, "carriers": "on or beside the defect", "lowest_of_the_charges_tried_at_fermi_levels": "above 3.94 eV and below 4.84 eV", "formation_energy_in_r2scan_ev": 0.17, "bonds_of_the_added_Mo": "O at 1.88, O at 1.89, O at 1.95, O at 2.11, O at 2.29, O at 2.41 Å", "atoms_with_most_spin": [{"atom": "Mo108", "spin": 1.57}, {"atom": "O72", "spin": 0.12, "from_the_added_atom_angstrom": 1.9, "bonds": "Ge at 1.75, Mo at 1.95 Å"}], "unpaired_electrons_tried_in_either_method": [0, 2], "starts": {"HSE06": 2, "r²SCAN": 13}, "largest_force_ev_per_angstrom": 0.013, "relaxed_positions_of_atoms_that_moved_over_0.15_angstrom": {"Ge2": [0.18, 8.08, 9.74], "Ge4": [2.03, 8.17, 4.28], "Ge5": [9.25, 2.81, 5.99], "Ge8": [8.88, 8.15, 9.85], "Ge9": [4.51, 5.54, 8.46], "Ge12": [1.71, 4.72, 0.0], "Ge13": [11.57, 9.67, 1.28], "Ge14": [11.57, 7.1, 0.26], "Ge16": [6.0, 8.55, 0.85], "Ge18": [1.94, 12.11, 1.43], "Ge20": [6.84, 7.19, 7.27], "Ge22": [8.14, 1.73, 3.22], "Ge25": [4.04, 10.23, 2.79], "Ge26": [8.47, 8.61, 5.07], "Ge27": [9.11, 0.43, 7.99], "Ge28": [9.56, 10.92, 3.6], "Ge29": [3.03, 0.44, 11.07], "Ge32": [10.74, 10.28, 6.42], "Ge33": [8.49, 6.7, 0.41], "Ge34": [1.07, 2.36, 9.79], "Ge35": [9.93, 2.33, 10.3], "O36": [4.41, 1.31, 11.67], "O37": [2.69, 5.94, 12.1], "O38": [9.12, 7.41, 3.96], "O39": [2.74, 8.59, 5.82], "O40": [5.15, 6.96, 7.65], "O41": [9.01, 0.25, 2.86], "O42": [11.01, 8.93, -0.17], "O43": [8.44, 9.63, 10.67], "O44": [2.35, 1.19, 9.64], "O45": [1.14, 5.65, 6.07], "O46": [5.02, 11.38, 6.86], "O47": [8.15, 10.09, 4.19], "O48": [10.15, 11.08, 7.85], "O49": [1.8, 1.31, 2.79], "O50": [0.52, 11.09, 1.59], "O51": [10.04, 6.77, 1.22], "O53": [7.76, 5.14, 0.64], "O54": [5.85, 9.57, 11.83], "O55": [6.99, 8.25, 5.9], "O57": [2.82, 5.31, 8.23], "O58": [11.53, 1.69, 10.49], "O59": [12.24, 8.03, 1.76], "O60": [10.43, 8.38, 9.11], "O61": [4.83, 5.58, 10.17], "O62": [7.66, 2.91, 6.71], "O64": [4.69, 11.17, 4.08], "O65": [0.27, 5.38, 0.69], "O66": [6.61, 1.43, 3.99], "O69": [0.23, 6.77, 10.88], "O71": [7.74, 2.58, 1.78], "O72": [0.29, 8.24, 4.48], "O73": [2.37, 3.56, 1.12], "O74": [8.82, 6.79, 10.96], "O76": [4.28, 2.76, 2.9], "O77": [3.58, 8.05, 10.32], "O78": [5.72, 3.99, 5.0], "O79": [4.23, 1.61, 5.5], "O80": [1.25, 7.67, 8.38], "O81": [5.15, 7.14, 0.33], "O82": [5.36, 9.21, 2.32], "O83": [9.77, 8.85, 6.22], "O84": [9.46, 2.87, 11.87], "O86": [3.46, 11.27, 1.51], "O87": [1.8, 0.75, 0.01], "O88": [1.84, 3.77, 4.03], "O89": [2.48, 11.44, 5.84], "O90": [5.34, 4.13, 7.84], "O91": [10.64, 11.24, 4.93], "O92": [9.93, 1.46, 6.85], "O93": [7.68, 7.77, 8.65], "O94": [8.92, 1.08, 9.61], "O95": [2.6, 9.32, 3.1], "O97": [9.18, 2.68, 4.26], "O98": [7.61, 7.99, 1.17], "O99": [10.32, 9.68, 2.55], "O100": [1.09, 9.48, 10.3], "O103": [7.62, 12.04, 7.2], "O104": [1.58, 3.77, 10.68], "O105": [3.07, 9.94, 8.21], "O106": [11.63, 5.75, 3.56], "Mo108": [10.87, 7.44, 3.25]}}, {"charge": "−1", "unpaired_electrons": 3, "carriers": "on or beside the defect", "lowest_of_the_charges_tried_at_fermi_levels": "above 4.84 eV", "formation_energy_in_r2scan_ev": 4.18, "correction_included_in_hse06_ev": 0.23, "bonds_of_the_added_Mo": "O at 2.00, O at 2.02, O at 2.02, O at 2.25, O at 2.29, O at 2.35 Å", "atoms_with_most_spin": [{"atom": "Mo108", "spin": 2.39}, {"atom": "O38", "spin": 0.12, "from_the_added_atom_angstrom": 2.0, "bonds": "Ge at 1.71, Mo at 2.02 Å"}, {"atom": "O106", "spin": 0.12, "from_the_added_atom_angstrom": 2.0, "bonds": "Ge at 1.70, Mo at 2.00 Å"}, {"atom": "O72", "spin": 0.11, "from_the_added_atom_angstrom": 2.0, "bonds": "Ge at 1.73, Mo at 2.02 Å"}], "unpaired_electrons_tried_in_either_method": [1, 3], "starts": {"HSE06": 1, "r²SCAN": 14}, "largest_force_ev_per_angstrom": 0.032, "relaxed_positions_of_atoms_that_moved_over_0.15_angstrom": {"Ge2": [0.18, 8.06, 9.75], "Ge4": [1.97, 8.21, 4.26], "Ge8": [8.89, 8.15, 9.87], "Ge9": [4.53, 5.56, 8.51], "Ge12": [1.71, 4.68, 0.01], "Ge13": [11.62, 9.63, 1.29], "Ge14": [11.63, 7.09, 0.29], "Ge18": [1.95, 12.11, 1.44], "Ge20": [6.81, 7.24, 7.3], "Ge21": [1.24, 5.4, 4.36], "Ge22": [8.15, 1.72, 3.24], "Ge25": [4.08, 10.25, 2.8], "Ge26": [8.47, 8.53, 5.09], "Ge27": [9.1, 0.43, 7.96], "Ge28": [9.56, 10.87, 3.6], "Ge29": [3.03, 0.42, 11.08], "Ge32": [10.75, 10.25, 6.41], "Ge33": [8.53, 6.68, 0.41], "Ge34": [1.06, 2.31, 9.79], "O36": [4.41, 1.29, 11.68], "O37": [2.71, 5.88, 12.05], "O38": [9.02, 7.26, 4.1], "O39": [2.74, 8.61, 5.8], "O40": [5.12, 6.99, 7.68], "O41": [9.0, 0.23, 2.88], "O42": [11.02, 8.92, -0.17], "O43": [8.48, 9.64, 10.68], "O44": [2.35, 1.15, 9.65], "O45": [1.39, 5.58, 6.1], "O46": [4.99, 11.4, 6.89], "O47": [8.18, 10.04, 4.21], "O48": [10.12, 11.08, 7.83], "O49": [1.8, 1.31, 2.8], "O50": [0.54, 11.08, 1.59], "O51": [10.08, 6.75, 1.21], "O53": [7.78, 5.12, 0.63], "O54": [5.88, 9.49, 11.77], "O55": [6.97, 8.36, 5.99], "O57": [2.82, 5.36, 8.43], "O58": [11.52, 1.62, 10.46], "O59": [12.39, 8.04, 1.7], "O60": [10.43, 8.35, 9.12], "O61": [4.94, 5.63, 10.21], "O62": [7.67, 2.97, 6.71], "O64": [4.7, 11.2, 4.09], "O65": [0.29, 5.36, 0.7], "O66": [6.61, 1.45, 4.02], "O69": [0.25, 6.75, 10.89], "O71": [7.76, 2.56, 1.78], "O72": [0.27, 8.41, 4.49], "O73": [2.4, 3.52, 1.11], "O74": [8.82, 6.77, 10.95], "O76": [4.29, 2.74, 2.91], "O77": [3.57, 8.03, 10.33], "O78": [5.71, 4.0, 5.01], "O79": [4.23, 1.62, 5.53], "O80": [1.24, 7.68, 8.36], "O81": [5.07, 7.17, 0.43], "O82": [5.44, 9.3, 2.31], "O83": [9.76, 8.84, 6.26], "O84": [9.47, 2.83, 11.87], "O86": [3.5, 11.3, 1.52], "O87": [1.8, 0.73, 0.02], "O88": [1.87, 3.8, 4.02], "O89": [2.47, 11.45, 5.86], "O90": [5.32, 4.16, 7.84], "O91": [10.65, 11.23, 4.93], "O92": [9.92, 1.49, 6.85], "O93": [7.65, 7.77, 8.71], "O94": [8.89, 1.08, 9.58], "O95": [2.65, 9.33, 3.1], "O97": [9.18, 2.69, 4.26], "O98": [7.62, 7.96, 1.16], "O99": [10.31, 9.68, 2.5], "O100": [1.09, 9.46, 10.31], "O104": [1.53, 3.71, 10.7], "O105": [3.07, 9.93, 8.21], "O106": [11.54, 5.7, 3.7], "Mo108": [10.83, 7.5, 3.23]}}]}